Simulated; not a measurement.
{"formula": "LaAg6Si2", "space_group": "P4/mmm", "property": "Bader charges", "method": {"name": "r²SCAN, with Bader's analysis of the density", "program": "our DFT code", "known_error": "In our tests on over 100 crystals, our DFT code's and VASP's mean charges of an element differed by 0.01 e in the median, and by about 0.3 e at most, in perchlorates, where our DFT code's match a calculation with all the electrons."}, "notes": ["Sites are numbered by element in the order of the structure's list, and are given only where an element's atoms differ by 0.05 e or more.", "A Bader charge is not an oxidation state: in a salt it's usually smaller, and in an alloy it also counts how the atoms share the space.", "Our own script averages the atoms' charges, and gives any maximum of the density on a bond between two like atoms of a non-metal or metalloid to those atoms.", "Electrons between the atoms, as in an electride, count as an atom's unless the density has a maximum there."], "values": {"mean_charges_e": {"La": 1.55, "Ag": -0.14, "Si": -0.35}, "charges_of_unlike_sites_e": {"Ag1": -0.04, "Ag2": -0.02, "Ag3": -0.19}, "mean_basin_volumes_Å3": {"La": 21.7, "Ag": 18.3, "Si": 18.4}}, "structure": {"cell": {"a": 4.302, "c": 9.114}, "sites": [["La", "1a", 0, 0, 0], ["Ag", "1b", 0, 0, 0.5], ["Ag", "1d", 0.5, 0.5, 0.5], ["Ag", "4i", 0, 0.5, 0.288], ["Si", "2h", 0.5, 0.5, 0.1289]], "relaxed_in": "r²SCAN", "starting_structure": "a calculated one from the Alexandria database"}, "ground_state": {"method": "r²SCAN", "program": "our DFT code", "energy_above_hull_meV_per_atom": 41, "magnetic_order": "none"}, "run_times": {"this_property": ["Our DFT code, r²SCAN single point with Bader charges (9 atoms, 512 k-points): 21 s on 4 vCPUs (AMD EPYC)."]}}